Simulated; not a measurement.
{"formula": "Sr3In2Sn9", "space_group": "Immm", "property": "relaxed structure and formation energy", "method": {"name": "r²SCAN", "program": "dft", "known_error": "On alloys and other crystals with few anions or none in our tests, it missed measured formation enthalpies by 0.05 eV per atom and volumes by 1.5% on average. Its competing phases and elements may have used any of our builds. Put on one zero, their energies agreed within 0.13 meV per atom in nine of ten, but about one magnetic run in fifty ended in another state."}, "notes": ["The values with spin–orbit coupling rest on a further run, with no atom moved. All the others leave it out.", "The hull is built from a list of measured and predicted phases of these elements, in the same method. Most of those were relaxed by a learned potential and then loosely by DFT, which in a few left the potential's cell as it was.", "The states at the Fermi level are averaged over about 0.1 eV.", "A label such as Sr1 counts that element's sites, in the structure's order.", "The formation energy is relative to fcc Sr (ferromagnetic in r²SCAN, unlike the real metal; the moments lower that metal by about 8 meV per Sr atom), tetragonal In and grey Sn.", "Our list of phases has no other structure of this formula, so none was compared.", "r²SCAN puts grey tin, the reference for Sn, about 0.1 eV per atom too far below white tin, the metal (against the real difference in Mehl et al., arXiv:2010.07168). So a metal's formation energy can be about 0.1 eV too high for each Sn atom, as our fit to measured intermetallics also finds, with a wide scatter. That changes its energy above the hull only where elemental Sn is a competing phase."], "values": {"formation_energy_eV_per_atom": -0.275, "energy_above_hull_meV_per_atom": 126, "cohesive_energy_eV_per_atom": 3.1, "band_gap_eV": 0.0, "states_at_fermi_level_per_eV_per_atom": 0.44, "unenhanced_sommerfeld_coefficient_mJ_per_K2_per_mol_of_atoms": 1.03, "density_g_per_cm3": 6.11, "volume_Å3_per_atom": 30.31, "magnetic_order": "none", "formation_energy_with_spin_orbit_eV_per_atom": -0.274, "band_gap_with_spin_orbit_eV": 0.0, "states_at_fermi_level_with_spin_orbit_per_eV_per_atom": 0.44, "dimensions_of_bonding": 3, "is_polar": false, "nearest_neighbours_Å": {"Sn–Sn": 3.01, "In–Sn": 3.02, "Sr–In": 3.4, "Sr–Sn": 3.66}, "neighbours": {"Sr1": "12 Sn (4 at 3.66 and 8 at 3.76 Å) and 2 Sr at 4.13 Å", "Sr2": "2 In at 3.40 Å, 12 Sn at 3.71 to 3.85 Å and 1 Sr at 4.13 Å [2 more Sn at 4.22 Å]", "In": "8 Sn (2 at 3.02 and 6 at 3.38 Å, the nearest two 89° apart) and 2 Sr at 3.40 Å", "Sn1": "4 Sn at 3.24 Å, 4 In at 3.38 Å and 4 Sr at 3.85 Å", "Sn2": "4 Sn (1 at 3.01, 2 at 3.14 and 1 at 3.24 Å), 2 In at 3.38 Å and 4 Sr (1 at 3.66, 1 at 3.80 and 2 at 3.84 Å)", "Sn3": "4 Sn (1 at 3.01, 1 at 3.05 and 2 at 3.14 Å), 1 In at 3.02 Å and 4 Sr (2 at 3.71 and 2 at 3.76 Å) [1 more Sr at 4.22 Å]"}, "lowest_mixture_of_other_formulas": [{"formula": "SrInSn", "space_group": "P6_3/mmc", "share_of_atoms": 0.429, "formation_energy_eV_per_atom": -0.633, "structure_is_by_analogy": true}, {"formula": "Sn", "share_of_atoms": 0.357}, {"formula": "SrSn2", "space_group": "P6_3mc", "share_of_atoms": 0.214, "formation_energy_eV_per_atom": -0.604, "structure_is_by_analogy": true}], "energy_above_that_mixture_meV_per_atom": 126}, "structure": {"cell": {"a": 5.422, "b": 11.405, "c": 13.724}, "sites": [["Sr", "2a", 0, 0, 0], ["Sr", "4i", 0, 0, 0.3008], ["In", "4h", 0, 0.177, 0.5], ["Sn", "2d", 0.5, 0, 0.5], ["Sn", "8l", 0, 0.272, 0.1414], ["Sn", "8l", 0, 0.3661, 0.3464]], "relaxed_in": "r²SCAN", "before_relaxation": {"source": "a calculated one from the Alexandria database", "space_group": "Immm", "cell": {"a": 5.277, "b": 11.861, "c": 13.718}, "sites": [["Sr", "2a", 0, 0, 0], ["Sr", "4i", 0, 0, 0.2985], ["In", "4h", 0, 0.1715, 0.5], ["Sn", "2d", 0.5, 0, 0.5], ["Sn", "8l", 0, 0.2752, 0.145], ["Sn", "8l", 0, 0.3689, 0.3531]]}}, "notes_on_the_results": {"notes": ["DFT reaches this structure both by itself and after a learned potential has taken the relaxation's first steps. No distortion of lower symmetry was looked for, except any that an order of spins or orbitals brings, so the crystal may be unstable against one.", "No moments survive from a start with parallel spins."]}, "run_times": {"relaxation_and_ground_state": ["The learned potential PET-MAD, first guess at the structure, which DFT may not use (14 atoms): 15 s on 4 vCPUs (AMD EPYC).", "r²SCAN single point, 3 runs (14 atoms): from 29 s (81 k-points, light settings) to 50 s (24 k-points, spin-polarised) on 4 vCPUs (Intel Xeon), summing to 2.1 min.", "r²SCAN single point (14 atoms, 81 k-points, spin-polarised, light settings): 11 s on 16 vCPUs (Intel Xeon).", "r²SCAN relaxation, 5 runs (14 atoms): from 11 s (45 k-points, 4 steps) to 35 s (288 k-points, 4 steps) on 16 vCPUs (Intel Xeon), summing to 1.9 min.", "r²SCAN single point with band energies (14 atoms, 135 k-points, bands at 126 k-points): 43 s on 16 vCPUs (Intel Xeon).", "r²SCAN single point with density of states (14 atoms, 81 k-points, 648-point k-mesh for the density of states): 27 s on 16 vCPUs (Intel Xeon).", "r²SCAN+SOC single point with density of states (14 atoms, 81 k-points, 648-point k-mesh for the density of states): 2.5 min on 16 vCPUs (Intel Xeon).", "Together these used 1.7 vCPU-hours."]}}